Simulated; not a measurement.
{"material": "amorphous Ta₆₈Si₃₂ oxide", "family": "amorphous high-κ oxides", "design": {"base": "Ta", "second": "Si", "second_percent": 32, "third": null, "third_percent": 0, "fourth": null, "fourth_percent": 0, "nitrogen": 0}, "nominal_atomic_percent": {"O": 70.06, "Si": 9.58, "Ta": 20.36}, "method": "One cell of this glass, which learned potentials quenched from the melt and DFT then relaxed. One cell's values scatter about the glass's. Springs kept the hot anions from pairing. So fast a quench leaves more disorder than a real glass has, and the composition may really crystallise or unmix. VASP then calculated the cells in r²SCAN+rVV10 at one k-point, without spin. A cell counts as relaxed if no force is over 0.15 eV/Å. A learned potential proposes how the ions follow a strain or a field, and directions in which it slides are pinned. That can leave one cell's modulus a fifth too high. The moduli are Voigt's averages, an upper bound. Neighbours are counted within 1.32 times the cation's usual distance to its three nearest anions, and their means are over the cations. The mean bond length averages each kind of bond's median. The formation energy is from the elements' crystals and molecules, whose runs had their own cutoff and k-meshes, with no correction. The electrons' responses are plain r²SCAN's. The spectrum is of independent electrons on a finer mesh, with the empty bands raised by HSE06's shift. Tauc's line is fitted where α is 30,000 to 200,000 per cm, and no gap is given where it ends well below the cells' lowest transitions. The index is at 633 nm, from ε∞ in a finite field, with that spectrum's dispersion.", "check_against_measurements": {"summary": "Against measurements on dense films and bulk glasses of oxides and oxynitrides, this method's mean error, and its root-mean-square error in a change, were: density 1% low and 5% (45 cases); Young's modulus 18% low and 21% (29 cases); index 1% high and 3% (34 cases); dielectric constant κ 3% low and 37% (76 cases); Tauc gap 13% low and 23% (31 cases, and 1 with no value). Over amorphous materials of all sorts, they were 1% high and 2% for 50 bond lengths, and 1% high and 13% for 53 coordination numbers. No formation energy or thermal conductivity was compared.", "properties": {"density": {"bar": "met", "least_change_taken_as_resolved": "12%"}, "Young's modulus": {"bar": "missed, with an error in a change of 21% (23% among films), against a bar of 11% and 64% for predicting no change", "least_change_taken_as_resolved": "26%"}, "refractive index": {"bar": "missed, with an error in a change of 4.1% among films, against a bar of 3.5% and 19% for predicting no change", "least_change_taken_as_resolved": "7%"}, "dielectric constant κ": {"bar": "missed, with an error in a change of 37% (45% among films), against a bar of 15% and 90% for predicting no change", "least_change_taken_as_resolved": "57%"}, "Tauc gap": {"bar": "missed, with an error in a change of 23%, against a bar of 9% and 39% for predicting no change", "least_change_taken_as_resolved": "26%"}, "mean bond length": {"bar": "missed, with an error in a change of 2.7% among films, against a bar of 2% and 22% for predicting no change", "least_change_taken_as_resolved": "4%"}, "mean coordination number": {"bar": "missed, with an error in a change of 13% (15% among films), against a bar of 10% and 69% for predicting no change", "least_change_taken_as_resolved": "17%"}}}, "atoms_in_the_cell": {"O": 68, "Si": 9, "Ta": 20}, "density_g_per_cm3": 5.75, "youngs_modulus_gpa": 82.869, "mean_coordination": 5.0, "mean_bond_length_angstrom": 1.86, "formation_energy_ev_per_atom": -2.992, "static_dielectric_constant": 12.026, "refractive_index": 1.879, "tauc_gap_ev": 4.924, "bulk_modulus_gpa": 54.655, "shear_modulus_gpa": 33.219, "electronic_dielectric_constant": 3.41, "hse06_gap_between_levels_at_gamma_ev": 4.802, "failures": [], "structure_from_the_learned_potential": {"cubic_cell_side_angstrom": 11.286, "positions_angstrom": {"O": [[9.02, 4.227, 3.941], [9.64, 6.258, 2.059], [6.678, 3.525, 6.802], [1.108, 8.983, 5.524], [7.484, 4.731, 1.739], [7.367, 1.491, 8.624], [0.01, 3.903, 2.083], [1.728, 10.755, 3.434], [10.757, 3.545, 10.806], [3.188, 1.714, 7.885], [10.721, 9.443, 3.313], [2.593, 0.587, 5.685], [1.436, 6.827, 7.211], [5.44, 10.872, 7.289], [9.229, 4.476, 6.91], [0.157, 5.242, 5.312], [1.927, 3.108, 5.931], [4.85, 6.42, 2.293], [7.153, 7.171, 1.249], [4.474, 3.513, 9.609], [1.239, 9.083, 9.304], [0.342, 6.032, 0.093], [4.248, 3.52, 2.516], [4.234, 10.241, 4.474], [8.056, 10.343, 7.595], [7.972, 10.5, 10.074], [2.989, 9.005, 2.013], [10.652, 9.1, 7.37], [4.417, 2.628, 5.755], [3.631, 1.238, 3.425], [8.853, 1.894, 6.306], [2.175, 5.32, 2.028], [3.28, 9.82, 10.853], [8.544, 1.439, 3.543], [7.367, 10.148, 4.725], [9.914, 10.796, 5.438], [8.234, 6.81, 8.367], [9.054, 2.694, 1.382], [5.176, 8.511, 0.685], [3.588, 7.32, 9.151], [11.222, 1.453, 0.638], [5.037, 0.667, 9.774], [3.2, 9.151, 7.342], [6.448, 1.069, 5.481], [5.803, 9.172, 9.169], [3.465, 1.954, 0.391], [5.157, 6.013, 10.951], [0.825, 9.856, 0.536], [5.61, 8.379, 6.231], [10.591, 5.985, 9.099], [1.6, 2.759, 9.775], [10.596, 11.143, 9.467], [7.76, 4.251, 8.92], [6.389, 2.069, 1.799], [3.344, 5.022, 7.589], [6.469, 3.329, 4.197], [2.382, 5.247, 10.142], [7.629, 6.001, 5.73], [8.721, 5.952, 10.916], [9.586, 8.299, 9.907], [0.875, 7.473, 2.615], [3.044, 5.41, 4.793], [4.696, 11.023, 1.47], [5.584, 6.295, 8.029], [9.768, 7.363, 5.107], [1.773, 0.352, 9.965], [10.177, 2.275, 8.755], [0.799, 4.378, 7.919]], "Si": [[5.577, 6.975, 0.916], [4.074, 9.613, 0.968], [3.035, 2.012, 6.318], [9.271, 6.731, 9.619], [10.574, 2.914, 1.051], [6.008, 2.664, 5.59], [8.282, 6.032, 1.183], [1.748, 10.069, 10.461], [3.001, 0.005, 4.244]], "Ta": [[1.831, 4.961, 6.36], [9.52, 5.387, 5.275], [10.564, 9.051, 5.152], [7.237, 5.465, 7.46], [3.583, 1.896, 9.725], [8.549, 2.806, 7.971], [4.57, 1.637, 1.847], [0.248, 5.836, 1.85], [9.396, 9.862, 8.861], [4.763, 8.232, 8.018], [1.367, 8.596, 7.442], [0.143, 1.544, 10.038], [6.567, 11.064, 8.939], [3.66, 5.166, 3.028], [7.746, 3.139, 2.734], [1.112, 9.327, 2.323], [8.381, 0.548, 5.104], [0.617, 4.737, 9.718], [4.078, 5.446, 9.36], [5.728, 10.135, 5.612]]}}, "structure_relaxed_by_dft": {"cubic_cell_side_angstrom": 11.272, "positions_angstrom": {"O": [[8.975, 4.17, 3.939], [9.618, 6.197, 2.088], [6.649, 3.515, 6.83], [1.07, 8.956, 5.481], [7.46, 4.684, 1.727], [7.381, 1.454, 8.617], [0.045, 3.848, 2.127], [1.709, 10.708, 3.434], [10.761, 3.516, 10.825], [3.129, 1.702, 7.88], [10.668, 9.441, 3.288], [2.564, 0.562, 5.675], [1.436, 6.813, 7.144], [5.374, 10.59, 7.356], [9.202, 4.506, 6.906], [0.139, 5.227, 5.258], [1.9, 3.097, 5.894], [4.851, 6.46, 2.278], [7.165, 7.15, 1.242], [4.476, 3.569, 9.553], [1.237, 9.086, 9.266], [0.329, 5.973, 0.134], [4.286, 3.554, 2.533], [4.255, 10.281, 4.413], [8.048, 10.318, 7.613], [8.001, 10.489, 10.101], [2.963, 8.974, 1.988], [10.62, 9.091, 7.359], [4.398, 2.577, 5.777], [3.541, 1.291, 3.405], [8.823, 1.95, 6.283], [2.185, 5.307, 2.028], [3.286, 9.788, 10.813], [8.495, 1.384, 3.549], [7.404, 10.103, 4.749], [9.952, 10.833, 5.464], [8.233, 6.813, 8.362], [9.068, 2.65, 1.411], [5.215, 8.566, 0.725], [3.597, 7.4, 9.033], [11.253, 1.423, 0.657], [5.046, 0.689, 9.734], [3.164, 9.2, 7.256], [6.425, 0.989, 5.624], [5.873, 9.108, 9.263], [3.451, 2.023, 0.372], [5.139, 6.088, 10.907], [0.822, 9.838, 0.51], [5.586, 8.319, 6.137], [10.603, 5.992, 9.087], [1.623, 2.794, 9.788], [10.61, 11.135, 9.461], [7.747, 4.262, 8.925], [6.369, 2.035, 1.779], [3.346, 5.03, 7.544], [6.461, 3.211, 4.224], [2.38, 5.336, 10.055], [7.588, 5.982, 5.688], [8.729, 5.919, 10.908], [9.595, 8.283, 9.932], [0.856, 7.449, 2.638], [3.045, 5.436, 4.794], [4.618, 11.05, 1.467], [5.591, 6.341, 7.998], [9.728, 7.354, 5.109], [1.792, 0.37, 9.961], [10.175, 2.303, 8.756], [0.818, 4.376, 7.903]], "Si": [[5.583, 7.014, 0.906], [4.053, 9.618, 0.966], [2.988, 1.994, 6.309], [9.27, 6.715, 9.618], [10.591, 2.874, 1.083], [5.988, 2.61, 5.64], [8.272, 5.988, 1.186], [1.751, 10.062, 10.431], [2.976, 0.022, 4.216]], "Ta": [[1.821, 4.959, 6.332], [9.488, 5.372, 5.246], [10.516, 9.053, 5.126], [7.231, 5.469, 7.438], [3.599, 1.945, 9.697], [8.521, 2.803, 7.989], [4.528, 1.682, 1.844], [0.251, 5.784, 1.898], [9.426, 9.832, 8.863], [4.798, 8.373, 7.954], [1.37, 8.585, 7.402], [0.166, 1.555, 10.037], [6.584, 10.991, 8.98], [3.677, 5.202, 3.034], [7.724, 3.087, 2.731], [1.09, 9.296, 2.302], [8.383, 0.541, 5.142], [0.633, 4.738, 9.715], [4.099, 5.53, 9.28], [5.73, 10.101, 5.567]]}}, "run_times": ["melt and quench on the learned potential PET-MAD-S 1.6 (with VASP's single points, to correct its pressure), 6 runs (97 to 100 atoms): 3,244 to 8,329 s each on 4 vCPUs (AMD EPYC, Intel Xeon).", "r²SCAN+rVV10 relaxation in VASP, 6 runs (97 to 100 atoms): 412 to 1,150 s each on 16 vCPUs (AMD EPYC, Intel Xeon).", "r²SCAN response to a field in VASP, 4 runs (97 to 100 atoms): 1,161 to 3,184 s each on 16 vCPUs (AMD EPYC, Intel Xeon).", "r²SCAN+rVV10 force constants in VASP, 4 runs (97 to 100 atoms): 701 to 1,017 s each on 16 vCPUs (AMD EPYC).", "r²SCAN+rVV10 elastic constants in VASP, 6 runs (97 to 100 atoms): 760 to 1,826 s each on 16 vCPUs (AMD EPYC, Intel Xeon).", "HSE06 levels in VASP, 4 runs (97 to 100 atoms): 197 to 469 s each on 16 vCPUs (AMD EPYC, Intel Xeon).", "r²SCAN optical spectrum in VASP, 4 runs (97 to 100 atoms): 427 to 904 s each on 16 vCPUs (AMD EPYC, Intel Xeon).", "r²SCAN response to a field in VASP (again, by damped steps, as the Born charges had missed their sum rule) (97 atoms): 2,584 s on 16 vCPUs (AMD EPYC)."]}